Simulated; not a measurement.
{"formula": "Ca3Al2As4", "space_group": "C2/c", "property": "phonon spectrum", "method": {"name": "harmonic phonons by finite displacements in r²SCAN", "program": "The DFT code for the forces and phonopy 4.13 for the interpolation, with our own scripts for the force constants and sums", "known_error": "In our tests of r²SCAN on insulators without moments, the highest optical frequency at Γ, without any longitudinal shift, was typically 1.3% from the measured one (91 crystals) and the entropy at 298 K 1.2% (62), with nine in ten within about 6 and 4%, but one soft polar mode was 30% too low."}, "notes": ["The force constants are from frozen waves at 6 distinct wavevectors, on a superlattice that is at least 13 Å across.", "The LO–TO splitting is from Born charges and ε∞ found by perturbation theory with r²SCAN.", "The sums over the modes are given whether or not the crystal survives to each temperature, and leave out anharmonicity and thermal expansion.", "An instability between the calculated wavevectors could be missed, as could a weak one to a uniform strain.", "The Debye temperature is that of a Debye spectrum with the same mean frequency, and can lie far from the usual one, which rests on the sound waves.", "The dispersion's lines are in the reciprocal axes of the conventional cell, and run from Γ up to the wave that doubles the primitive cell. A point with * is interpolated, which is least sure for the lowest branches, and can make a real mode imaginary. At ζ = 0 the longitudinal modes have their shift for that direction.", "Wavevectors q are in the reciprocal axes of the conventional cell.", "The remaining notes are on the crystal's structure and ground state.", "The gap in r²SCAN is typically 20 to 30% too narrow, by our tests."], "structure": {"cell": {"a": 12.982, "b": 10.108, "c": 6.636, "beta": 90.79}, "sites": [["Ca", "4e", 0, 0.0988, 0.25], ["Ca", "8f", 0.1214, 0.372, 0.9758], ["Al", "8f", 0.2038, 0.1241, 0.5891], ["As", "8f", 0.1115, 0.3294, 0.4763], ["As", "8f", 0.1544, 0.088, 0.9381]], "relaxed_in": "r²SCAN", "starting_structure": "a calculated one from the Materials Project"}, "values": {"has_imaginary_modes": false, "highest_frequency_cm-1": 376, "optical_frequencies_at_gamma_cm-1": [73, 79, 83, 85, 87, 93, 96, 96, 97, 104, 110, 115, 116, 117, 118, 134, 138, 140, 144, 150, 154, 158, 165, 172, 172, 173, 175, 177, 177, 181, 197, 200, 202, 205, 206, 208, 213, 237, 243, 273, 280, 314, 318, 321, 323, 326, 338, 339, 351, 359, 368], "frequencies_at_zone_boundary_cm-1": {"q = (1/2, 1/2, 0)": [50, 61, 64, 68, 74, 81, 87, 87, 94, 97, 100, 102, 110, 110, 113, 117, 123, 127, 129, 131, 137, 140, 152, 154, 156, 160, 165, 167, 172, 177, 178, 183, 184, 190, 191, 197, 202, 215, 217, 228, 245, 246, 275, 275, 319, 320, 324, 325, 331, 337, 347, 348, 359, 374], "q = (1, 0, 0)": [57, 63, 65, 68, 79, 79, 80, 90, 90, 94, 97, 103, 104, 106, 108, 109, 121, 123, 136, 144, 147, 148, 152, 157, 160, 164, 168, 170, 175, 175, 178, 186, 189, 196, 199, 202, 202, 205, 214, 214, 239, 240, 275, 277, 315, 324, 324, 325, 330, 332, 334, 357, 359, 366], "q = (0, 0, 1/2)": [63, 63, 66, 66, 79, 79, 90, 90, 94, 94, 97, 97, 108, 108, 119, 119, 125, 125, 130, 130, 143, 143, 145, 145, 160, 160, 166, 166, 174, 174, 185, 185, 187, 187, 202, 202, 210, 210, 218, 218, 237, 237, 276, 276, 316, 316, 325, 325, 341, 341, 350, 350, 376, 376], "q = (1, 0, 1/2)": [68, 68, 81, 81, 89, 89, 93, 93, 94, 94, 103, 103, 110, 110, 112, 112, 124, 124, 125, 125, 141, 141, 153, 153, 154, 154, 176, 176, 180, 180, 183, 183, 189, 189, 200, 200, 208, 208, 211, 211, 238, 238, 275, 275, 315, 315, 334, 334, 340, 340, 344, 344, 364, 364], "q = (1/2, 1/2, 1/2)": [69, 70, 73, 75, 84, 84, 88, 89, 97, 98, 101, 102, 108, 114, 116, 123, 124, 127, 133, 134, 141, 144, 147, 149, 155, 162, 164, 164, 166, 173, 177, 181, 186, 190, 195, 196, 209, 216, 218, 222, 239, 243, 274, 277, 316, 318, 330, 331, 333, 341, 346, 359, 361, 372]}, "dispersion_cm-1": {"(ζ, 0, 0)": {"ζ = 0": [0, 0, 0, 73, 79, 83, 85, 87, 93, 95, 96, 97, 104, 110, 115, 116, 117, 119, 134, 138, 140, 144, 150, 155, 158, 165, 172, 173, 175, 175, 177, 177, 186, 197, 202, 205, 206, 208, 213, 229, 243, 246, 273, 280, 314, 318, 321, 323, 327, 338, 351, 359, 359, 368], "ζ = 1/2*": [38, 38, 63, 70, 77, 81, 84, 88, 91, 93, 95, 98, 99, 103, 106, 114, 121, 127, 136, 140, 142, 148, 153, 158, 158, 158, 164, 175, 176, 179, 186, 187, 191, 192, 193, 201, 203, 208, 212, 223, 242, 243, 274, 278, 314, 321, 323, 324, 326, 336, 343, 358, 364, 364], "ζ = 1": [57, 63, 65, 68, 79, 79, 80, 90, 90, 94, 97, 103, 104, 106, 108, 109, 121, 123, 136, 144, 147, 148, 152, 157, 160, 164, 168, 170, 175, 175, 178, 186, 189, 196, 199, 202, 202, 205, 214, 214, 239, 240, 275, 277, 315, 324, 324, 325, 330, 332, 334, 357, 359, 366]}, "(0, ζ, 0)": {"ζ = 0": [0, 0, 0, 73, 79, 83, 85, 87, 93, 95, 96, 97, 104, 110, 115, 116, 117, 118, 134, 138, 140, 144, 150, 154, 159, 165, 172, 173, 175, 176, 177, 179, 181, 199, 200, 202, 206, 208, 213, 227, 237, 243, 273, 280, 318, 319, 323, 326, 338, 339, 346, 359, 363, 368], "ζ = 1/2*": [40, 51, 70, 72, 82, 84, 86, 88, 93, 97, 101, 101, 107, 112, 112, 116, 119, 129, 131, 133, 137, 140, 151, 156, 158, 162, 163, 165, 171, 172, 175, 182, 184, 187, 198, 199, 202, 214, 218, 230, 241, 248, 275, 276, 320, 320, 322, 325, 335, 338, 347, 348, 358, 373], "ζ = 1": [57, 63, 65, 68, 79, 79, 80, 90, 90, 94, 97, 103, 104, 106, 108, 109, 121, 123, 136, 144, 147, 148, 152, 157, 160, 164, 168, 170, 175, 175, 178, 186, 189, 196, 199, 202, 202, 205, 214, 214, 239, 240, 275, 277, 315, 324, 324, 325, 330, 332, 334, 357, 359, 366]}, "(0, 0, ζ)": {"ζ = 0": [0, 0, 0, 73, 83, 85, 87, 93, 95, 96, 97, 104, 110, 111, 115, 116, 117, 121, 134, 138, 143, 144, 150, 157, 158, 165, 172, 173, 173, 175, 177, 177, 185, 197, 200, 202, 205, 206, 208, 213, 240, 243, 273, 280, 314, 321, 323, 323, 330, 338, 351, 355, 359, 368], "ζ = 1/4*": [35, 36, 58, 77, 80, 86, 87, 87, 91, 95, 97, 102, 107, 109, 113, 117, 121, 121, 134, 136, 139, 142, 148, 157, 160, 165, 166, 170, 174, 174, 181, 182, 185, 193, 196, 207, 208, 210, 212, 217, 238, 240, 273, 278, 315, 318, 323, 328, 333, 341, 347, 354, 369, 372], "ζ = 1/2": [63, 63, 66, 66, 79, 79, 90, 90, 94, 94, 97, 97, 108, 108, 119, 119, 125, 125, 130, 130, 143, 143, 145, 145, 160, 160, 166, 166, 174, 174, 185, 185, 187, 187, 202, 202, 210, 210, 218, 218, 237, 237, 276, 276, 316, 316, 325, 325, 341, 341, 350, 350, 376, 376]}}, "density_of_states": {"bin_width_cm-1": 20, "percent_of_modes": [0, 0, 2, 6, 12, 10, 8, 9, 10, 9, 7, 3, 2, 4, 0, 3, 8, 4, 3]}, "mean_frequency_cm-1": 184, "mean_frequency_by_element_cm-1": {"Ca": 159, "Al": 288, "As": 151}, "debye_temperature_of_the_mean_frequency_K": 353, "widest_gap_cm-1": 34, "branch_groups": [{"branches": 42, "range_cm-1": [0, 248], "kinetic_energy_percent": {"As": 52, "Ca": 42}}, {"branches": 2, "range_cm-1": [273, 280], "kinetic_energy_percent": {"Al": 81, "As": 14}}, {"branches": 10, "range_cm-1": [314, 376], "kinetic_energy_percent": {"Al": 79, "As": 18}}], "zero_point_energy_meV_per_atom": 34.3, "vibrational_free_energy_meV_per_atom": {"50 K": 34, "100 K": 30, "200 K": 13, "298 K": -16, "600 K": -145, "1000 K": -375}, "vibrational_entropy_J_per_K_mol_atoms": {"50 K": 3.0, "100 K": 10.4, "200 K": 23.1, "298 K": 32.0, "600 K": 48.7, "1000 K": 61.3}, "isochoric_heat_capacity_J_per_K_mol_atoms": {"50 K": 6.7, "100 K": 14.8, "200 K": 21.2, "298 K": 23.1, "600 K": 24.5, "1000 K": 24.8}, "isochoric_specific_heat_at_298_K_J_per_g_K": 0.438, "mean_on_site_force_constant_N_per_m": {"Ca": 67, "Al": 144, "As": 124}, "rms_displacement_along_one_axis_at_298_K_Å": {"Ca": 0.113, "Al": 0.09, "As": 0.091}, "rms_displacement_along_one_axis_at_0_K_Å": {"Ca": 0.056, "Al": 0.052, "As": 0.043}, "rms_displacement_by_axis_at_298_K_Å": {"Ca": {"a": 0.099, "b": 0.096, "c": 0.137}, "Al": {"a": 0.091, "b": 0.087, "c": 0.092}, "As": {"a": 0.088, "b": 0.082, "c": 0.103}}}, "ground_state": {"method": "r²SCAN", "program": "dft", "energy_above_hull_meV_per_atom": 0, "magnetic_order": "none"}, "notes_on_the_results": {"notes": ["The optical frequencies at Γ are without the shift of the longitudinal modes, which takes none above the highest.", "The zone's boundary is listed only where a wave doubles the cell. The softest mode there has 71% of its kinetic energy on As, 18% on Ca and 11% on Al, and moves the atoms mostly along c. As moves furthest."]}, "run_times": {"this_property": ["r²SCAN single point (18 atoms, 64 k-points): 33 s on 4 vCPUs (AMD EPYC).", "r²SCAN single point, 124 runs: from 17 s (18 atoms, 64 k-points) to 60 s (36 atoms, 32 k-points) on 16 vCPUs (AMD EPYC), summing to 72 min.", "r²SCAN DFPT permittivity and Born charges with their ground state (18 atoms, 54 k-points, further k-points of its own for the field's response): 91 s on 16 vCPUs (AMD EPYC).", "phonopy, phonon spectrum and thermal properties from given force constants (18 atoms): 4 s on 4 vCPUs (AMD EPYC).", "phonopy, phonon density of states from given force constants (18 atoms): 3 s on 4 vCPUs (AMD EPYC).", "phonopy, phonon dispersion from given force constants (18 atoms): 2 s on 4 vCPUs (AMD EPYC).", "Together these used 20 vCPU-hours."]}}